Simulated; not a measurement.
{"formula": "Hf2Cu", "space_group": "C2/m", "property": "relaxed structure and formation energy", "method": {"name": "r²SCAN", "program": "dft", "known_error": "On alloys and other crystals with few anions or none in our tests, it missed measured formation enthalpies by 0.05 eV per atom and volumes by 1.5% on average. Its competing phases and elements may have used any of our builds. Put on one zero, their energies agreed within 0.13 meV per atom in nine of ten, but about one magnetic run in fifty ended in another state."}, "notes": ["The values with spin–orbit coupling rest on a further run, with no atom moved. All the others leave it out.", "The hull is built from a list of measured and predicted phases of these elements, in the same method. Most of those were relaxed by a learned potential and then loosely by DFT, which in a few left the potential's cell as it was.", "In our tests the cohesive energies of 22 transition metals missed by 0.4 eV per atom on average, and a compound carries its elements' errors in proportion.", "The states at the Fermi level are averaged over about 0.1 eV.", "A label such as Hf1 counts that element's sites, in the structure's order.", "The formation energy is relative to hcp Hf and fcc Cu."], "structure": {"cell": {"a": 10.597, "b": 3.228, "c": 7.963, "beta": 124.33}, "sites": [["Hf", "4i", 0.0756, 0, 0.3392], ["Hf", "4i", 0.341, 0, 0.9383], ["Cu", "4i", 0.3672, 0, 0.3478]], "relaxed_in": "r²SCAN", "before_relaxation": {"source": "a guess, made by putting other elements into another crystal's structure, and relaxing or resizing it with learned potentials", "space_group": "C2/m", "cell": {"a": 10.563, "b": 3.196, "c": 7.956, "beta": 123.82}, "sites": [["Hf", "4i", 0.084, 0, 0.349], ["Hf", "4i", 0.3445, 0, 0.9434], ["Cu", "4i", 0.3683, 0, 0.3429]]}}, "values": {"formation_energy_eV_per_atom": -0.081, "energy_above_hull_meV_per_atom": 72, "cohesive_energy_eV_per_atom": 5.62, "band_gap_eV": 0.0, "states_at_fermi_level_per_eV_per_atom": 0.81, "unenhanced_sommerfeld_coefficient_mJ_per_K2_per_mol_of_atoms": 1.92, "density_g_per_cm3": 12.42, "volume_Å3_per_atom": 18.75, "magnetic_order": "none", "formation_energy_with_spin_orbit_eV_per_atom": -0.086, "band_gap_with_spin_orbit_eV": 0.0, "states_at_fermi_level_with_spin_orbit_per_eV_per_atom": 0.78, "dimensions_of_bonding": 3, "is_polar": false, "nearest_neighbours_Å": {"Cu–Cu": 2.47, "Hf–Cu": 2.64}, "neighbours": {"Hf1": "5 Cu (2 at 2.73, 2 at 2.77 and 1 at 3.05 Å) and 10 Hf at 3.17 to 3.71 Å", "Hf2": "3 Cu (2 at 2.64 and 1 at 3.11 Å) and 10 Hf (9 at 2.93 to 3.24 and 1 at 3.66 Å)", "Cu": "1 Cu at 2.47 Å and 8 Hf at 2.64 to 3.11 Å"}, "lowest_mixture_of_other_formulas": [{"formula": "Hf5Cu3", "space_group": "P4/mmm", "share_of_atoms": 0.889, "formation_energy_eV_per_atom": -0.126, "structure_is_from": "Alexandria"}, {"formula": "Hf", "share_of_atoms": 0.111}], "energy_above_that_mixture_meV_per_atom": 31}, "measured": ["Measured on Hf2Cu (I4/mmm): volume 18.64 Å³/atom (diffraction)."], "notes_on_the_results": {"notes": ["DFT reaches this structure both by itself and after a learned potential has taken the relaxation's first steps. No distortion of lower symmetry was looked for, except any that an order of spins or orbitals brings, so the crystal may be unstable against one.", "The crystal lies 72 meV per atom above another structure of this formula, a measured one (COD 1524980) in space group I4/mmm. That structure has a formation energy of −0.153 eV per atom and 18.5 Å³ per atom, and is listed with 3 atoms in its primitive cell. On its own mesh of k-points, that structure's gap is zero in r²SCAN.", "The relaxed crystal is itself among the listed phases, one built by analogy with a form of Zr₂Cu.", "No lower state came from starting with parallel or opposed spins."]}, "run_times": {"relaxation_and_ground_state": ["The learned potential PET-MAD, first guess at the structure, which DFT may not use (6 atoms): 12 s on 4 vCPUs (AMD EPYC).", "r²SCAN single point, 14 runs (6 atoms): from 15 s (300 k-points, light settings) to 50 s (300 k-points, spin-polarised, light settings) on 4 vCPUs (Intel Xeon), summing to 8.1 min.", "r²SCAN single point, 4 runs (12 atoms, 192 k-points, spin-polarised, light settings): 17 to 29 s each on 16 vCPUs (Intel Xeon), summing to 1.7 min.", "r²SCAN relaxation (6 atoms, 375 k-points, 7 steps): 23 s on 16 vCPUs (Intel Xeon).", "r²SCAN relaxation (6 atoms, 144 k-points, 5 steps): 24 s on 4 vCPUs (Intel Xeon).", "r²SCAN single point with band energies (6 atoms, 400 k-points, bands at 546 k-points): 7 s on 16 vCPUs (AMD EPYC).", "r²SCAN single point with density of states (6 atoms, 192 k-points, 1,536-point k-mesh for the density of states): 12 s on 16 vCPUs (Intel Xeon).", "r²SCAN+SOC single point with density of states (6 atoms, 192 k-points, 1,536-point k-mesh for the density of states): 32 s on 16 vCPUs (Intel Xeon).", "Together these used 81 vCPU-minutes."]}}